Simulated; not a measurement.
{"formula": "RbCoIrS3", "space_group": "P2_1/m", "property": "refractive index and optical absorption", "method": {"name": "r²SCAN by independent particles, moved to HSE06's gap, without excitons, local fields, phonons or spin–orbit coupling", "program": "dft", "known_error": "We have no test on magnets, and in our tests on 54 other crystals with direct gaps over 1.2 eV, it missed the refractive index measured below the gap by 3% on average."}, "notes": ["HSE06 can open a false gap in a magnetic chalcogenide, pnictide or intermetallic compound of V, Cr, Fe, Co or Ni that is really a metal, or make a real gap far too wide: in one of our tests three times the measured one.", "The onsets share the error of HSE06's gap. In our tests on 44 magnetic insulators of 3d metals, HSE06 missed the measured gap, mostly an edge of absorption, by 0.7 eV on average, and was usually too wide.", "The remaining notes are on the crystal's structure and ground state.", "r²SCAN's large moments can open a gap in a chalcogenide or pnictide of Fe, Co or Ni that is really a metal, as FeSe is, though a real gap may also be over twice as wide.", "r²SCAN can choose the wrong magnetic order, or give one to a crystal that really has none."], "caution": "Some of these results are doubtful; see the notes after them.", "structure": {"cell": {"a": 8.271, "b": 3.659, "c": 9.37, "beta": 115.45}, "sites": [["Rb", "2e", 0.2399, 0.25, 0.2581], ["Co", "2e", 0.0854, 0.25, 0.6017], ["Ir", "2e", 0.6739, 0.25, 0.1537], ["S", "2e", 0.1341, 0.25, 0.8553], ["S", "2e", 0.523, 0.25, 0.8743], ["S", "2e", 0.7761, 0.25, 0.4417]], "relaxed_in": "r²SCAN", "starting_structure": "a calculated one from the Alexandria database"}, "values": {"refractive_index_at_long_wavelengths": 2.66, "electronic_permittivity": 7.05, "refractive_index_at_589_nm": 3.1, "refractive_index_at_589_nm_by_polarisation": {"at 23° from a": 2.4, "at 37° from b": 3.15, "at 53° from b": 3.62}, "birefringence_at_long_wavelengths": 0.61, "birefringence_at_589_nm": 1.212, "abbe_number": null, "onset_of_direct_absorption_at_1_per_μm_eV": 2.16, "onset_above_band_gap_eV": 0.02, "onset_of_direct_absorption_at_10_per_μm_eV": 2.41, "direct_absorption_at_589_nm_per_μm": 0, "efficiency_of_an_ideal_solar_cell_0.5_μm_thick_by_direct_absorption_percent": 19.1}, "ground_state": {"method": "r²SCAN", "program": "dft", "energy_above_hull_meV_per_atom": 20, "magnetic_order": "antiferromagnetic"}, "notes_on_the_results": {"notes": ["Every transition is moved up by 1.45 eV, which makes the least direct gap 2.16 eV, as in HSE06. That is also its band gap, to within 0.02 eV.", "The transition across r²SCAN's least direct gap is weak: its Kane energy 2|p|²/m is 0.02 eV, as a mean over polarisations. The first transition at that point whose mean Kane energy is 1 eV or more lies 2.85 eV higher.", "Some polarisation reaches 1 per μm at 2.16 eV, and at 2.42 eV all of them do, a spread of 0.27 eV. The first polarisation lies at 40° from b and the last at 21° from a, 87° apart.", "Up to 9 eV, the mean ε₂, smoothed by 0.1 eV, has peaks of 7.2 at 4.1 eV, 7.2 at 4.7 eV and 5.8 at 8.3 eV.", "The mean index rises by 0.0389 from 656 to 486 nm, for an Abbe number of 54.1, which doesn't count, since the crystal absorbs at or near those wavelengths.", "Sunlight (AM1.5G) offers 11.6 mA/cm² above the band gap of 2.15 eV, of which a film 500 nm thick on a mirror, with no reflection at its front, absorbs 11.2. With only the radiative loss of a perfect absorber with that gap, a film's efficiency would be 19.1%. That is as uncertain as the absorption near the edge.", "The shift exceeds the gap that it corrects, so the strength of the absorption near the edge is uncertain. Where that absorption is strong, the index is uncertain too, even at long wavelengths. In a magnet one shift for all transitions is crude, and those within an ion's own shell, which colour many such crystals, are missing. Its magnetic order, with its orbitals, has less symmetry than the given structure, and so adds to any difference between polarisations. Domains, or warmth, would average that part out. If p, d or f levels of Ir form a band edge, spin–orbit coupling mixes them, which can brighten a weak or forbidden transition, though not one that parity forbids, and can shrink the spread between polarisations.", "The remaining notes are on the crystal's structure and ground state.", "In its magnetic order, a distortion strains the crystal by up to 0.9% and shifts atoms by up to 0.07 Å, which is averaged out in the structure that is given."]}, "run_times": {"this_property": ["HSE06 single point with band energies (24 atoms, 18 k-points, bands at 8 k-points, spin-polarised): 65 s on 32 vCPUs (AMD EPYC).", "r²SCAN single point with independent-particle optics (24 atoms, 96 k-points, 48-point k-mesh for the optics, 259 bands, k·p interpolation between the k-points, spin-polarised): 4.6 min on 16 vCPUs (AMD EPYC).", "r²SCAN single point with independent-particle optics (24 atoms, 96 k-points, 1 k-point for the optics, 75 empty bands, spin-polarised): 3.5 min on 16 vCPUs (Intel Xeon).", "Together these used 2.7 vCPU-hours."]}}